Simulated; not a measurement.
{"formula": "InAlAs2", "space_group": "P-4m2", "property": "point defect", "of": {"defect": "Mg on Al's site"}, "method": {"name": "HSE06 supercell at one k-point, with the atoms held where r²SCAN+rVV10 left them after a search in PBEsol, and corrected for its size", "program": "VASP 6.6.1, with our DFT code for the band gap and the permittivities, and pydefect 0.10.1 for the correction", "known_error": "Only two deep acceptors' levels were checked, which were 0.06 and 0.13 eV deeper than measured."}, "notes": ["Charges from +1 to −1 were calculated, in a supercell of 48 atoms whose images lie 11.0 Å apart. There, at one mean-value k-point, away from Γ, VASP relaxed eight defect structures with PBEsol, and then, with r²SCAN+rVV10, the best at each charge that the defect held. A relaxation stops, often at its first step in the second functional, once it is predicted to gain under 4 meV more in the first or 8 meV in the second, and that gain is counted. One that runs out of steps may have up to 50 meV left. The size correction (after Kumagai and Oba) uses a static permittivity of 12.1 to 12.3 by axis.", "Only the nearest neighbours are listed, so longer bonds may be left out.", "A shallow level's depth isn't the hybrid's own, since the model takes its mass and permittivity from the study in r²SCAN.", "The remaining notes are on the crystal's structure and ground state.", "The gap in r²SCAN+rVV10 is typically 20 to 30% too narrow, by our tests."], "caution": "The crystal's structure or ground state is in some doubt; see the notes after the results.", "values": {"host_band_gap_eV": 1.53, "stable_charges": [0, -1], "transition_levels": [{"charges": "0/-1", "above_valence_band_eV": 0.04, "below_conduction_band_eV": 1.49, "kind": "shallow acceptor"}]}, "structure": {"cell": {"a": 4.144, "c": 5.875}, "sites": [["In", "1a", 0, 0, 0], ["Al", "1c", 0.5, 0.5, 0.5], ["As", "2g", 0, 0.5, 0.2714]], "relaxed_in": "r²SCAN+rVV10", "starting_structure": "a calculated one, made by putting other elements into a structure from the Materials Project or the Crystallography Open Database and relaxing it with the learned potential PET-OMat"}, "ground_state": {"method": "r²SCAN+rVV10", "program": "our DFT code", "energy_above_hull_meV_per_atom": 12, "magnetic_order": "none"}, "notes_on_the_results": {"notes": ["VASP then ran HSE06 on two of the defect's structures and on the perfect cell, with the atoms held. Those are the states that were stable in r²SCAN or might become so, and the hybrid hasn't tested any other charge. The valence-band top is the perfect cell's highest level, moved by r²SCAN's step from its k-point to the true top, and the gap of 1.5 eV is HSE06's by our DFT code.", "As the Fermi level rises through the gap, the defect's charge goes from 0 to −1. (0/−1) is shallow: no deeper state of its hole was found, and a hydrogen-like model with a calculated band mass of 0.4 free-electron masses binds it by roughly 0.036 eV. No positive state was found to be stable in the gap.", "Counting from the valence-band top, the study from r²SCAN+rVV10's energies, in the same gap, has (0/−1) shallow, about 0.036 eV from the valence-band top by a hydrogen-like model.", "At a charge of −1, it has 4 As at 2.56 Å, where Al had 4 As at 2.47 Å.", "The remaining notes are on the crystal's structure and ground state.", "Another structure of this formula, one from Alexandria in space group I-42d, lies 12 meV per atom below the crystal."]}, "run_times": {"this_property": ["Our DFT code, r²SCAN single point, 2 runs (4 atoms): 4 s (96 k-points) and 5 s (392 k-points) on 4 vCPUs (AMD EPYC).", "Our DFT code, r²SCAN single point with band energies, 3 runs (4 atoms): from 3 s (96 k-points, bands at 14 k-points) to 5 s (96 k-points, bands at 78 k-points) on 4 vCPUs (AMD EPYC), summing to 12 s.", "Our DFT code, HSE06 single point with band energies (4 atoms, 245 k-points, bands at 4 k-points): 38 s on 16 vCPUs (AMD EPYC).", "Our DFT code, r²SCAN DFPT Γ-point phonons, permittivity and Born charges with their ground state (4 atoms, 216 k-points, 1,000-point k-mesh for the density and further k-points of its own for the field's response): 79 s on 4 vCPUs (Intel Xeon 6975P-C).", "pydefect, finite-size charge corrections, 9 runs: 2 to 4 s each on 4 vCPUs (AMD EPYC), summing to 26 s.", "Its runs, timed or not, include those on the perfect crystal, and the semilocal search for the defect's structures."]}}